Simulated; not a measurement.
{"formula": "BaUHfS6", "space_group": "P-31c", "property": "refractive index and optical absorption", "method": {"name": "r²SCAN+rVV10 by independent particles, moved to HSE06's gap, without excitons, local fields, phonons or spin–orbit coupling", "program": "dft", "known_error": "In our tests on 54 crystals with direct gaps over 1.2 eV, it missed the refractive index measured below the gap by 3% on average, while Abbe numbers were about a quarter too high, and absorption near the edge was often only half the measured."}, "notes": ["With an empty 5f shell, the real absorption can begin far under HSE06's gap. UO₃'s begins about 1 eV under it (Wei et al., Chem. Sci. 16, 6744, 2025), and uranyl salts absorb from 2.5 eV (Skrodzki et al., Sci. Rep. 8, 11629, 2018), though our HSE06 gives UO₂F₂ a gap of 5.0 eV. If p, d or f levels of uranium form a band edge, spin–orbit coupling mixes them, which can brighten a weak or forbidden transition, though not one that parity forbids, and can shrink the spread between polarisations. r²SCAN+rVV10 misplaces the f levels of uranium, so the transitions from or to them are unreliable.", "The onsets share the error of HSE06's gap. In our three tests on gaps that end in an empty f level, HSE06 without spin–orbit coupling lay 0 to 1.1 eV above the measured optical gap.", "The remaining notes are on the crystal's structure and ground state.", "The gap in r²SCAN+rVV10 is typically 20 to 30% too narrow, by our tests.", "With spin–orbit coupling a gap in r²SCAN+rVV10 is usually too narrow, so it needn't be nearer the real one than the gap without."], "caution": "Some of these results are doubtful; see the notes after them.", "structure": {"cell": {"a": 6.631, "c": 13.194}, "sites": [["Ba", "2b", 0, 0, 0], ["U", "2c", "1/3", "2/3", 0.25], ["Hf", "2d", "2/3", "1/3", 0.25], ["S", "12i", 0.002, 0.3878, 0.6373]], "relaxed_in": "r²SCAN+rVV10", "starting_structure": "a calculated one from the Alexandria database"}, "values": {"refractive_index_at_long_wavelengths": 2.49, "electronic_permittivity": 6.22, "refractive_index_at_589_nm": 2.77, "refractive_index_at_589_nm_by_polarisation": {"across c": 2.86, "along c": 2.59}, "birefringence_at_long_wavelengths": 0.182, "birefringence_at_589_nm": 0.265, "abbe_number": null, "onset_of_direct_absorption_at_1_per_μm_eV": 2.47, "onset_above_band_gap_eV": 0.26, "onset_of_direct_absorption_at_10_per_μm_eV": 2.86, "direct_absorption_at_589_nm_per_μm": 0, "efficiency_of_an_ideal_solar_cell_0.5_μm_thick_by_direct_absorption_percent": 11.4}, "ground_state": {"method": "r²SCAN+rVV10", "program": "dft", "energy_above_hull_meV_per_atom": 96, "magnetic_order": "none"}, "notes_on_the_results": {"notes": ["Every transition is moved up by 1.07 eV, which makes the least direct gap 2.30 eV, as in HSE06. The band gap in HSE06 is 2.21 eV, and without phonons nothing is absorbed between the two.", "The transition across r²SCAN+rVV10's least direct gap, at Γ, is forbidden or nearly so: its Kane energy 2|p|²/m is under 0.01 eV. The first transition at that point whose mean Kane energy is 1 eV or more lies 2.76 eV higher.", "Some polarisation reaches 1 per μm at 2.41 eV, and at 2.65 eV all of them do, a spread of 0.25 eV. By axis, it is first reached at 2.65 eV across c and 2.41 eV along c.", "Up to 9 eV, the mean ε₂, smoothed by 0.1 eV, has peaks of 8.0 at 3.5 eV, 5.9 at 5.5 eV and 6.2 at 6.2 eV.", "The mean index rises by 0.3584 from 656 to 486 nm, for an Abbe number of 5.0, which doesn't count, since the crystal absorbs at or near those wavelengths.", "Sunlight (AM1.5G) offers 10.5 mA/cm² above the band gap of 2.21 eV, of which a film 500 nm thick on a mirror, with no reflection at its front, absorbs 6.6 by direct transitions. With only the radiative loss of a perfect absorber with that gap, a film's efficiency would be 11.4%.", "Spin–orbit coupling, which is left out, narrows the least direct gap by 0.32 eV, and may move the onsets by as much. The absorption at 589 nm could then be much stronger. A solar cell's efficiency could be far from this one."]}, "run_times": {"this_property": ["HSE06 single point with band energies (18 atoms, 32 k-points, bands at 2 k-points): 1.9 min on 16 vCPUs (AMD EPYC).", "r²SCAN+rVV10 single point with independent-particle optics (18 atoms, 48 k-points, 220 bands, k·p interpolation between the k-points): 2.9 min on 4 vCPUs (Intel Xeon).", "r²SCAN+rVV10 single point with independent-particle optics (18 atoms, 48 k-points, 1 k-point for the optics, 72 empty bands): 93 s on 4 vCPUs (Intel Xeon).", "Together these used 47 vCPU-minutes."]}}